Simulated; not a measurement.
{"step": "Al(CH3)3* → Al(CH3)2* + CH3*", "covered_by": "CO*, 4 in the cell, or 4.3 a nm²", "face": "NiAl(110)", "about": "Part of a network of reactions for the thermal atomic layer deposition of NiAl on itself. The slab was cut from the crystal at rev-vdW-DF2's lattice (a = 2.881 Å), and is 6.2 Å thick, with its lowest 50% of atoms held and Al and Ni outermost. In rev-vdW-DF2 it had the lowest surface energy of 8 endings of 5 low-index faces that aren't polar, each in its smallest cell, at chemical potentials midway between those of the film's equilibria with its two neighbouring solids. In rev-vdW-DF2's tests of this slab with Cl, CO and an adatom, a finer k-mesh than the energies' moved an energy of adsorption by up to 0.02 eV (1.2%), a wider cell (where the site was the same) by 0.01 eV (1.1%), and more held layers by 0.04 eV (2.9%), where the percentages are of those energies' mean size.", "method": "Plane-wave PAW DFT in our DFT code. rev-vdW-DF2 made the structures and vibrations, from starts that learned potentials proposed, and r²SCAN+rVV10, optB88-vdW and RPBE are single points on those structures. optB88-vdW is close kin to rev-vdW-DF2, so their agreement shows little. RPBE has no dispersion, so it binds large fragments too weakly, to the slab and to each other. A star marks what is adsorbed. Energies are electronic, with no zero-point energy unless they say so. PET-MAD ran with D3 dispersion. The slab is Al32Ni32, with its lowest 32 atoms held, in a cell of 0.94 nm² by 22.5 Å, with a dipole correction. Its k-mesh is 2×2 shifted for structures and 3×3 for energies, which are extrapolated from a Gaussian smearing of 0.2 eV. Each energy had a search for lower electronic states. rev-vdW-DF2's also tested for a magnet, and the other methods have spin only where it found one. In a bond or a structure the slab's atoms are marked (s) and the layer's (l), and z is from the slab's highest atom under the layer alone. Atoms count as bonded within 1.22 times the sum of their covalent radii plus 0.1 Å, and hollows of different stacking aren't told apart. Wavenumbers are with the slab held still, so by the reduced mass the stretch of a bond to one of its atoms is too low, by up to about half where that atom is much the lighter. The layer is held still too, so the stretch of a heavy atom's bond to one of its light atoms can be several times too low. The layer's copies are spectators, and whatever the equation names is added to them. Every structure has that same count, which stay whole on the slab but are arranged anew, and its energy is taken against the layer alone, as its own search arranged it, which needn't be the lowest way. What is added can squeeze the spectators into the rest of a small cell, which can cost more than on a wide face at this coverage. Only a metal atom that is added, bare or in a complex, may bond to spectators, and not if one of its ligands is their like. Any other bond to one counts as another species, and so as another step. Whether such a layer would form, or last at a process's temperature, isn't tested here. Each reactant and product is at its lowest found, in a cell of its own with the whole layer. But Al(CH3)3* was sought by landing the free molecule, so a lower form may lie behind a barrier. A path may pass through such a form, and the values still count from the given one.", "the_layer_alone_in_rev-vdW-DF2": {"copies_by_their_bonds": {"C to 1 Ni": 4}}, "search": "The learned potential PET-MAD began 18 scans and 40 guesses with the bonds half made, tried tops in 64 further arrangements of the spectators, and refined the lowest. DFT tried 3 of its lowest paths, and a lower one may exist. Moves between sites, of the spectators too, are taken to be faster than the step.", "known_errors": ["Against 15 barriers of small molecules on Ru, Rh, Ir and NiAl, derived from measurements (three are those of functionals that match molecular beams, one of them RPBE), the mean absolute error was 0.41 eV (46% of the mean size) in rev-vdW-DF2, 0.50 (55%) in r²SCAN+rVV10, 0.35 (39%) in optB88-vdW and 0.16 (18%) in RPBE. On average rev-vdW-DF2 put the 7 from the gas 0.56 eV (77%) too low, the 5 splittings on the surface 0.29 eV (31%) too low and the 3 recombinations 0.28 eV (22%) too high. In rev-vdW-DF2, 29 differences between them of over 0.2 eV (0.87 on average) were 58% off, and 86% had the right sign. So rev-vdW-DF2 missed our pass mark (0.2 eV and 25%, with differences under 50% off and 85% right in sign). RPBE met it. Trends between faces are barely tested. No measured case had a halogen, a precursor or a large ligand, or was on Mo or a silicide.", "In all 26 whole reactions that were checked against tabulated enthalpies (of metal halides, carbonyls and RuO₄), all four methods put the way from the gaseous precursor to the film too far uphill, by a mean 1.6 to 1.9 eV a molecule (47% to 57% of the mean size). Their spread doesn't show this error, and how it's shared among the steps is unknown.", "That check is of clean faces. Among spectators only two values were checked, water's binding among O on Ru and CO's barrier to burning among O on Rh (with 0.44 of a layer, against the measured 0.5), and the mean absolute error was 0.18 eV (20% of the mean size) in rev-vdW-DF2, 0.33 (37%) in r²SCAN+rVV10, 0.18 (21%) in optB88-vdW and 0.27 (30%) in RPBE. These are too few for a pass.", "A lower arrangement may exist. A fragment that is no step's reactant has seldom had such a start.", "Of 161 random states and tops on covered faces, a search twice as long from another seed found one lower by over 0.1 eV for 29 (18%), by 1.12 eV at most, and only a higher one for 25. It found one for 1 of the 2 that had none.", "In 14 random cases with no spin in the narrower cells, VASP's r²SCAN+rVV10 gave the saddles' heights over their two ends within 0.008 eV of this program's on average (1.0% of their mean size), and 0.04 eV at worst."], "outcome": "The top is a saddle that was converged on DFT's forces, with a negative curvature along its mode. DFT relaxations from its two sides gave the structures before and after it. Those could stop at 0.05 eV/Å, so either may be a shelf and no true minimum.", "top_above_the_reactants_eV": {"covered": {"rev-vdW-DF2": 0.15, "r²SCAN+rVV10": 0.12, "optB88-vdW": 0.23, "RPBE": 0.18, "range": "0.11 eV, 65% of their mean size (0.11 eV without RPBE)"}, "clean": {"rev-vdW-DF2": 0.13, "r²SCAN+rVV10": 0.06, "optB88-vdW": 0.21, "RPBE": 0.19}}, "top_above_the_free_molecule_eV": {"covered": {"rev-vdW-DF2": -0.77, "r²SCAN+rVV10": -1.0, "optB88-vdW": -0.78, "RPBE": 0.6, "range": "1.60 eV, 203% of their mean size (0.23 eV without RPBE)", "signs": "differ, but only by RPBE's"}, "clean": {"rev-vdW-DF2": -0.78, "r²SCAN+rVV10": -1.02, "optB88-vdW": -0.73, "RPBE": 0.24}}, "rise_of_the_top_from_the_clean_face_eV": {"rev-vdW-DF2": 0.01, "r²SCAN+rVV10": 0.02, "optB88-vdW": -0.05, "RPBE": 0.36, "range": "0.41 eV, 373% of their mean size (0.07 eV without RPBE)", "signs": "differ, but only by RPBE's"}, "entrance": "PET-MAD pressed the molecule through the layer onto the slab and lifted it off in several ways, and DFT relaxed only the highest point of the lowest one or two, with the height of its centre held and springs that keep its bonds from stretching far, which can raise it. A point whose layer then moved by over 0.8 Å is passed over, so the easiest way in may be lower. It lay 3.1 Å from the slab, and at -0.29 eV against the free molecule in rev-vdW-DF2. So no clear barrier over the gas was seen, but the potential may hide one further in.", "rates": {"about": "By transition-state theory, at kT/h over the highest in free energy of the top and the two sides, with no tunnelling, diffusion or count of equivalent paths. Where two fragments meet, a constant is per site, and is to be multiplied by both coverages. The adsorbate's atoms vibrate harmonically on a rigid slab, with imaginary modes and those under 50 cm⁻¹ raised to that, which understates the entropy of what is loosely bound. They leave out the layer's own vibrations and the entropy of its arrangements. The products apart have no energy here, so no rise to them is counted.", "°C": [200, 300, 400], "forward": {"rev-vdW-DF2_zero_point_change_to_the_top_eV": -0.02, "rev-vdW-DF2_prefactor_over_the_top_at_300_°C_per_s": "4.8e+12", "log10_rate_constant_per_s": {"rev-vdW-DF2": [11.2, 11.5, 11.7], "r²SCAN+rVV10": [11.5, 11.8, 11.9], "optB88-vdW": [10.4, 10.8, 11.1], "RPBE": [10.9, 11.2, 11.5], "range": [1.1, 1.0, 0.8], "range_without_RPBE": [1.1, 1.0, 0.8]}}, "from_the_gas": {"about": "Of an ideal gas that is trapped at every collision, and then either leaves or takes this step, on 15 sites a nm². It assumes a free way to where the path begins, which may be a ready hole in the layer, so the real chance may be orders of magnitude lower.", "collisions_per_site_and_s_at_10_Pa": [9500.0, 8600.0, 8000.0], "log10_chance_per_collision_if_the_way_in_is_free": {"rev-vdW-DF2": [0.0, -0.1, -0.3], "r²SCAN+rVV10": [0.0, 0.0, 0.0], "optB88-vdW": [0.0, 0.0, -0.3], "RPBE": [-12.4, -11.1, -10.2], "range": [12.4, 11.1, 10.2], "range_without_RPBE": [0.0, 0.1, 0.3]}}}, "in_rev-vdW-DF2": {"apart": {"Al(CH3)3*": "Al to 1 Al and 1 Ni; C to 1 Al"}, "along_the_path": {"before": {"eV_against_the_top_on_the_structures_mesh": -0.07, "parting_Al1–C2_Å": 2.26, "bonded": "Al to 2 Al and 2 Ni; C to 1 Ni"}, "top": {"eV_against_the_top_on_the_structures_mesh": 0.0, "parting_Al1–C2_Å": 2.73, "bonded": "Al to 2 Al and 2 Ni; C to 1 Al and 1 Ni"}, "after": {"eV_against_the_top_on_the_structures_mesh": -0.14, "parting_Al1–C2_Å": 3.65, "bonded": "Al to 2 Al and 2 Ni; C to 1 Al and 1 Ni"}}, "at_the_top": {"bonds_to_the_slab_Å": {"Al1–Ni(s)": [2.46, 2.64], "Al1–Al(s)": [2.91, 3.02], "C2–Ni(s)": [2.1], "C2–Al(s)": [2.51]}, "own_bonds_Å": {"Al1–C6": 2.0, "Al1–C10": 1.98}, "bader_charge_e": 0.18, "bader_charges_e": {"Al1": 2.0, "C2": -0.44, "C6": -0.71, "C10": -0.71}, "work_function_eV": {"the_layer_alone": 5.25, "with_it": 4.98}, "wavenumbers_cm-1": "88i 74 82 102 130 133 139 153 164 171 199 229 351 543 556 566 591 625 642 681 703 1167 1178 1192 1373 1383 1392 1398 1403 1417 2860 2901 2902 2923 2953 2975 2982 3002 3035", "to_the_nearest_spectators_Å": ["H11–C(l) 2.80", "H7–C(l) 2.80", "H11–C(l) 2.96"], "structure_Å": "Al1 0.00 0.00 1.99; C2 1.97 1.88 1.91; H3 2.38 2.90 2.02; H4 1.14 1.89 2.64; H5 2.72 1.19 2.31; C6 1.14 -1.31 2.98; H7 1.85 -1.96 2.44; H8 0.40 -1.98 3.45; H9 1.69 -0.80 3.79; C10 -1.20 0.89 3.30; H11 -1.60 1.88 3.03; H12 -2.06 0.23 3.50; H13 -0.65 1.00 4.25; Al(s) 1.77 -0.88 -0.14; Al(s) -1.55 1.54 -0.08; Ni(s) -0.70 -0.75 -0.24; Ni(s) 1.01 1.51 0.07; Al(s) 3.40 1.49 -0.12; C(l) -2.39 4.23 1.74; C(l) 4.40 -1.07 1.72; C(l) -4.28 1.71 1.78"}}, "notes": ["In RPBE the reactant lies above the free molecule at this structure, so barriers and rates from that state mean little there."], "run_times": ["a search for a fragment's layers with the learned potential PET-MAD (104 atoms): 2,151 s on 16 vCPUs (AMD EPYC).", "anneals by molecular dynamics, and relaxations with a learned potential, and not DFT (72 atoms): 95 s on one shared H100.", "relaxations with a learned potential, and not DFT (72 atoms): 1 s on one shared H100.", "rev-vdW-DF2 relaxation of a slab in our DFT code, 5 runs (72 atoms): 40 to 145 s each on 16 vCPUs (AMD EPYC).", "rev-vdW-DF2 single point on a slab in our DFT code, with a search for lower electronic states, 3 runs (72 to 85 atoms): 16 to 154 s each on 16 vCPUs (AMD EPYC).", "a search for a fragment's poses with the learned potential PET-MAD (77 atoms): 284 s on 16 vCPUs (AMD EPYC).", "a search for a step's saddles with the learned potential PET-MAD, 2 runs (77 to 85 atoms): 509 to 1,376 s each on 16 vCPUs (AMD EPYC, Intel Xeon).", "a search for a fragment's poses among spectators with the learned potential PET-MAD (85 atoms): 780 s on 16 vCPUs (AMD EPYC).", "rev-vdW-DF2 search for a saddle and its ends in our DFT code, with the learned potential PET-MAD choosing the steps (85 atoms): 1,166 s on 16 vCPUs (Intel Xeon).", "r²SCAN+rVV10 single point on a slab in our DFT code, with a search for lower electronic states, 2 runs (72 to 85 atoms): 88 to 111 s each on 16 vCPUs (AMD EPYC, Intel Xeon).", "optB88-vdW single point on a slab in our DFT code, with a search for lower electronic states, 2 runs (72 to 85 atoms): 29 to 39 s each on 16 vCPUs (AMD EPYC, Intel Xeon).", "RPBE single point on a slab in our DFT code, with a search for lower electronic states, 2 runs (72 to 85 atoms): 15 to 28 s each on 16 vCPUs (AMD EPYC).", "rev-vdW-DF2 force constants of an adsorbate by finite differences in our DFT code, 3 runs (85 atoms): 224 to 465 s each on 16 vCPUs (AMD EPYC, Intel Xeon)."]}